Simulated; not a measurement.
{"reaction": "Te(NEtMe)2 + NH3 → Te(NH2)(NEtMe) + HNEtMe", "what": "Exchange of NEtMe in bis(ethylmethylamido)tellurium with NH3, in the gas", "ligands": {"NEtMe": "ethylmethylamido", "NH2": "amido"}, "about": "Each species is calculated as one uncharged molecule in vacuum, in its lowest form found, whatever its form in a real solid, liquid or vapour. Molecules are chosen to fill series, and some have never been made.", "series": ["Exchange of NEtMe in M(NEtMe)2 with NH3, in the gas", "Exchange of X in TeX2 with NH3, in the gas"], "method": {"program": "The DFT code, in Gaussian basis sets, with all electrons and scalar relativity (X2C).", "structures": "Shapes, conformers and spins were searched with the learned potential OrbMol-v2. The lowest few of each spin were then relaxed in PBE0-D3(BJ), which also gave the harmonic vibrations. That used x2c-TZVPPall on C and H, and the energies' basis on other atoms.", "energies": "Single points on those structures, each with a search for lower electronic states, in x2c-TZVPPall (quadruple zeta from K on) with added diffuse functions, and with no counterpoise correction. Open shells are unrestricted, and so is a singlet where that lowers it. Each species has the spin that is lowest in ωB97M-V, which is the main method. ωB97M(2) is a double hybrid.", "CCSD(T)": "On restricted Hartree–Fock orbitals, in x2c-TZVPPall, plus MP2's change on going to x2c-QZVPPall with added diffuse functions. Hf to Hg instead have cc-pwCVTZ-PP and cc-pwCVQZ-PP, with core potentials. The valence is correlated, with any shells just under it, and the rest is frozen. It isn't extrapolated to a complete basis.", "thermal_terms": "An ideal gas at 1 bar, of rigid rotors with PBE0-D3(BJ)'s unscaled harmonic vibrations. The entropy of modes under about 100 cm⁻¹ is damped by Grimme's formula. Only one conformer counts, so entropies and free energies of floppy molecules are rough. All the methods share these terms, and the spin–orbit shift.", "charges_and_bond_orders": "Intrinsic charges and spin populations come from the DFT code's own form of intrinsic atomic orbitals, and bond orders are Wiberg–Mayer indices in similar orbitals.", "spin_orbit_coupling": "Its shift is that of self-consistent two-component PBE0, in a triple-zeta basis with spin–orbit core potentials on heavy atoms. A light degenerate radical has its first-order lowering instead, and a free F, Cl or Br atom has its hydride's shift plus that lowering (an atom's from the DFT code's built-in PBE atom)."}, "check_against_measurements": "This reaction counts as unchecked, as the check had too few cases like it. On 30 measured exchange enthalpies (nearly all the mean, per ligand, of replacing all of a centre's halides, methyls or hydrides with HF or water), ωB97M-V is off by a mean of 5 kJ/mol (11%), and passes the marks that were set beforehand.", "check_of_the_search": "Of 139 random reactions that were searched again, with 2.5 times the effort and other random starts, 0 of 263 species and 2 of 32 saddles came out over 4 kJ/mol lower. The largest fall in a barrier was 41 kJ/mol (13%). The reaction enthalpies moved by a mean of 0.1 kJ/mol (0.04%). That leaves out 1 whose repeat hadn't ended.", "products_less_reactants": {"enthalpy_at_298_K_kJ_per_mol": {"ωB97M-V": 7.9, "PBE0-D3(BJ)": 9.8, "r²SCAN-D4": 8.8, "ωB97M(2)": 11.2, "CCSD(T)": 13.0}, "agreement": "The 5 values agree on its sign. They span 5 kJ/mol, or 64% of ωB97M-V's.", "its_parts_kJ_per_mol": {"ωB97M-V electronic energy": 6.9, "spin–orbit shift": -0.1, "PBE0-D3(BJ) zero-point energy": 5.0, "heating to 298 K": -3.9}, "PBE0-D3(BJ)_entropy_at_298_K_J_per_mol_K": 41, "ωB97M-V_Gibbs_energy_at_1_bar_kJ_per_mol": {"298 K": -4, "500 K": -14, "700 K": -24}, "D3(BJ)_dispersion's_part_of_PBE0's_value_kJ_per_mol": 13.1}, "barrier": {"path": "One step, in the reactant's spin, in which one molecule of the co-reactant binds to the centre, and passes a hydrogen to the leaving ligand's donor atom. No other mechanism was searched, and one may be faster. Any complex of the two reactants isn't calculated here. Where a Lewis acid meets a base such as NH3 or H2O, the barrier from their complex can be higher by 100 kJ/mol or more.", "search": "It's the lowest found in 40 tries with the learned potential OrbMol-v2, refined in PBE0-D3(BJ). Only the potential's own saddle, which lies close by, was followed downhill to both sides.", "check_against_measurements": "This kind of step is unchecked, as the check had no such case. A check on 9 measured activation energies (of β-hydride elimination from alkyls of B, Al and Ga, and of the decay of SiH4, Si2H6 and GeH4) missed its marks, as only 5 gave a saddle in PBE0. With ωB97M-V added for such saddles, 9 of the same cases give one, and ωB97M-V is off by a mean of 10 kJ/mol (6.3%), and most on Si2H6, whose saddle lies under its products. Its changes between like molecules are 83% off, and too few are clear for a verdict.", "from_the_separate_reactants_to_the_saddle_without_tunnelling": {"enthalpy_at_298_K_kJ_per_mol": {"ωB97M-V": 77.7, "PBE0-D3(BJ)": 61.3, "r²SCAN-D4": 54.3, "ωB97M(2)": 77.5, "CCSD(T)": 75.3}, "agreement": "The 5 values agree on its sign. They span 23 kJ/mol, or 30% of ωB97M-V's.", "its_parts_kJ_per_mol": {"ωB97M-V electronic energy": 85.3, "spin–orbit shift": -0.6, "PBE0-D3(BJ) zero-point energy": -2.3, "heating to 298 K": -4.7}, "PBE0-D3(BJ)_entropy_at_298_K_J_per_mol_K": -154, "ωB97M-V_Gibbs_energy_at_1_bar_kJ_per_mol": {"298 K": 123, "500 K": 154, "700 K": 185}, "D3(BJ)_dispersion's_part_of_PBE0's_value_kJ_per_mol": -11.4}, "saddle_in_PBE0-D3(BJ)": {"imaginary_wavenumber_cm⁻¹": 810, "breaking": [{"bond": "N–H", "length_Å": 1.422, "order": 0.34}, {"bond": "Te–N", "length_Å": 2.202, "order": 0.6}], "forming": [{"bond": "N–H", "length_Å": 1.17, "order": 0.53}, {"bond": "Te–N", "length_Å": 2.386, "order": 0.41}], "moving_hydrogen's_intrinsic_charge_e": 0.3, "centre's_intrinsic_charge_e": 0.61, "atoms_Å": "Te 0.000 0.000 0.000; C -1.210 -3.688 1.489; C -1.227 -2.807 0.247; N -0.010 -2.054 0.050; C 1.125 -2.847 -0.345; H -0.421 -4.441 1.442; H -1.046 -3.080 2.381; H -2.161 -4.214 1.598; H -2.057 -2.101 0.329; H -1.438 -3.441 -0.631; H 0.949 -3.398 -1.283; H 1.390 -3.592 0.415; H 1.996 -2.206 -0.488; C -2.886 -0.008 -2.022; C -1.641 -0.656 -2.584; N -0.414 0.009 -2.162; C 0.733 -0.408 -2.952; H -2.880 -0.030 -0.931; H -3.772 -0.540 -2.372; H -2.963 1.033 -2.339; H -1.672 -0.631 -3.680; H -1.586 -1.711 -2.295; H 0.944 -1.469 -2.805; H 0.537 -0.236 -4.015; H 1.608 0.166 -2.652; N -0.253 2.158 -0.986; H -0.453 1.165 -1.983; H -1.025 2.694 -0.612; H 0.570 2.747 -0.964"}}, "rates": {"method": "Transition-state theory for this one path, with no tunnelling or recrossing, for a free precursor molecule in 100 Pa of the co-reactant. It's capped where the step or its reverse would outrun the collisions of hard spheres 5 Å across. Where the two bind by over about 90 kJ/mol, most of the precursor can be held as their complex, and reacts more slowly than this. It's the forward rate alone, in the high-pressure limit, so a small molecule at a reactor's pressure can be far slower, and a surface far faster. The rates aren't checked against measurements, and an error of 10 kJ/mol changes one 8-fold at 300 °C. The methods share their entropies, whose error can be tenfold too, and isn't in the spread.", "200 °C": {"log10_of_the_rate_per_s": {"ωB97M-V": -6.6, "PBE0-D3(BJ)": -4.8, "r²SCAN-D4": -4.0, "ωB97M(2)": -6.6, "CCSD(T)": -6.3}, "spread_across_methods_in_powers_of_ten": 2.6, "in_ωB97M-V": {"set_by": "the saddle", "ΔH_kJ_per_mol": 78, "log10_of_the_prefactor_of_exp(−ΔH/RT)_per_s": 2.0}}, "300 °C": {"log10_of_the_rate_per_s": {"ωB97M-V": -5.0, "PBE0-D3(BJ)": -3.5, "r²SCAN-D4": -2.9, "ωB97M(2)": -5.0, "CCSD(T)": -4.8}, "spread_across_methods_in_powers_of_ten": 2.1, "in_ωB97M-V": {"set_by": "the saddle", "ΔH_kJ_per_mol": 79, "log10_of_the_prefactor_of_exp(−ΔH/RT)_per_s": 2.2}}, "400 °C": {"log10_of_the_rate_per_s": {"ωB97M-V": -3.9, "PBE0-D3(BJ)": -2.6, "r²SCAN-D4": -2.1, "ωB97M(2)": -3.9, "CCSD(T)": -3.7}, "spread_across_methods_in_powers_of_ten": 1.8, "in_ωB97M-V": {"set_by": "the saddle", "ΔH_kJ_per_mol": 80, "log10_of_the_prefactor_of_exp(−ΔH/RT)_per_s": 2.3}}}, "species": [{"species": "Te(NEtMe)2", "name": "bis(ethylmethylamido)tellurium", "formula": "C6H16N2Te", "spin": "singlet", "starts_relaxed": {"by the learned potential": 32, "by DFT, until clearly higher": 3}, "in_PBE0-D3(BJ)": {"bonds_to_the_centre": [{"ligand": "NEtMe", "count": 2, "distances_Å": {"Te–N": 2.003}, "bond_order": 0.88, "relaxed_force_constant_N_per_m": 264, "ligand's_intrinsic_charge_e": -0.3}], "angles_degrees": {"N–Te–N": [110]}, "centre's_charge_e": {"intrinsic": 0.59, "Bader": 0.92}, "dipole_moment_D": 1.35, "highest_filled_level_eV": -5.9, "orbital_gap_eV": 5.56, "zero_point_energy_kJ_per_mol": 579.5, "entropy_at_298_K_J_per_mol_K": 470, "strongest_harmonic_infrared_bands_[cm⁻¹,km/mol]": [[1020, 82], [2987, 139], [2999, 162], [3035, 89], [3124, 75]], "atoms_Å": "Te 0.000 0.000 0.000; C -1.113 -1.184 3.445; C -0.122 -0.118 3.005; N -0.503 0.640 1.830; C -1.629 1.523 2.018; H -0.756 -1.689 4.345; H -2.092 -0.758 3.672; H -1.243 -1.935 2.664; H 0.847 -0.580 2.809; H 0.026 0.597 3.827; H -2.573 1.000 2.225; H -1.775 2.134 1.128; H -1.434 2.191 2.866; C -3.624 -1.176 0.030; C -2.550 -1.211 -1.046; N -1.207 -1.491 -0.577; C -1.005 -2.834 -0.088; H -3.689 -2.124 0.567; H -3.417 -0.388 0.757; H -4.602 -0.979 -0.414; H -2.530 -0.254 -1.573; H -2.809 -1.978 -1.788; H -1.306 -3.554 -0.858; H -1.577 -3.067 0.820; H 0.050 -2.994 0.134"}}, {"species": "NH3", "name": "ammonia", "formula": "H3N", "smiles": "N", "spin": "singlet"}, {"species": "Te(NH2)(NEtMe)", "name": "amido(ethylmethylamido)tellurium", "formula": "C3H10N2Te", "spin": "singlet", "starts_relaxed": {"by the learned potential": 36, "by DFT, until clearly higher": 3}, "in_PBE0-D3(BJ)": {"bonds_to_the_centre": [{"ligand": "NH2", "count": 1, "distances_Å": {"Te–N": 2.014}, "bond_order": 0.91, "relaxed_force_constant_N_per_m": 238, "ligand's_intrinsic_charge_e": -0.31}, {"ligand": "NEtMe", "count": 1, "distances_Å": {"Te–N": 2.015}, "bond_order": 0.89, "relaxed_force_constant_N_per_m": 241, "ligand's_intrinsic_charge_e": -0.29}], "angles_degrees": {"N–Te–N": [105]}, "centre's_charge_e": {"intrinsic": 0.6, "Bader": 0.91}, "dipole_moment_D": 1.89, "highest_filled_level_eV": -5.96, "orbital_gap_eV": 5.17, "zero_point_energy_kJ_per_mol": 357.3, "entropy_at_298_K_J_per_mol_K": 396, "strongest_harmonic_infrared_bands_[cm⁻¹,km/mol]": [[492, 159], [2952, 59], [2968, 86], [3048, 62], [3130, 55]], "atoms_Å": "Te 0.000 0.000 0.000; N -1.932 -0.265 0.503; H -2.264 0.359 1.223; H -2.178 -1.220 0.723; C 1.403 1.762 2.562; C 0.980 0.333 2.814; N 1.054 -0.520 1.637; C 0.996 -1.924 1.988; H 1.389 2.327 3.496; H 2.413 1.795 2.151; H 0.735 2.259 1.855; H -0.025 0.309 3.268; H 1.653 -0.110 3.558; H 1.105 -2.538 1.095; H 1.817 -2.162 2.673; H 0.058 -2.208 2.489"}}, {"species": "HNEtMe", "name": "ethylmethylamine", "formula": "C3H9N", "smiles": "CCNC", "spin": "singlet"}], "run_times": ["search over shapes, conformers and spins, with the learned potential OrbMol-v2, 4 runs (4 to 25 atoms): 11 to 152 s each on 4 vCPUs (AMD EPYC).", "PBE0-D3(BJ) relaxations and vibrations, in the DFT code, 2 runs (16 to 25 atoms): 272 to 666 s each on 8 vCPUs (Intel Xeon).", "single points in four functionals, with PBE0's charges and bond orders, in the DFT code, 2 runs (16 to 25 atoms): 109 to 256 s each on 8 vCPUs (AMD EPYC).", "PBE0-D3(BJ) relaxations and vibrations, in the DFT code, 2 runs (4 to 13 atoms): 7 to 25 s each on 4 vCPUs (AMD EPYC).", "single points in four functionals, with PBE0's charges and bond orders, in the DFT code, 2 runs (4 to 13 atoms): 15 to 39 s each on 4 vCPUs (AMD EPYC).", "PBE0 single points without and with spin–orbit coupling, in the DFT code, 2 runs (25 to 29 atoms): 23 to 45 s each on 8 vCPUs (AMD EPYC).", "CCSD(T) in a triple-zeta basis, and MP2 in a quadruple-zeta one, in the DFT code, 2 runs (25 to 29 atoms): 27 to 48 s each on one H200.", "PBE0 single points without and with spin–orbit coupling, in the DFT code, 3 runs (4 to 16 atoms): 3 to 14 s each on 4 vCPUs (AMD EPYC).", "CCSD(T) in a triple-zeta basis, and MP2 in a quadruple-zeta one, in the DFT code (4 atoms): 3 s on 4 vCPUs (AMD EPYC).", "CCSD(T) in a triple-zeta basis, and MP2 in a quadruple-zeta one, in the DFT code (16 atoms): 99 s on 16 vCPUs (AMD EPYC).", "CCSD(T) in a triple-zeta basis, and MP2 in a quadruple-zeta one, in the DFT code (13 atoms): 26 s on 8 vCPUs (AMD EPYC).", "search for the saddle point, with the learned potential OrbMol-v2 (29 atoms): 862 s on 4 vCPUs (AMD EPYC).", "PBE0-D3(BJ) saddle search and vibrations, in the DFT code (29 atoms): 211 s on 16 vCPUs (AMD EPYC).", "single points in four functionals, with PBE0's charges and bond orders, in the DFT code (29 atoms): 243 s on 16 vCPUs (AMD EPYC)."]}